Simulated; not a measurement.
{"formula": "GaPTeSe3", "space_group": "P1", "property": "large polarons", "method": {"name": "r²SCAN+rVV10, by Fröhlich's model and Feynman's solution of it, from the band masses, the Born charges and the vibrations at Γ, with the response to a field in r²SCAN", "program": "dft", "known_error": "In our tests on six simple semiconductors and halides, the electrons' coupling lay within 20% of the value that follows from measurements in five (listed by Devreese, arXiv:cond-mat/0004497) and was half of it in CuCl (whose measured phonon we took from memory), and holes, edges of d or f bands and compounds of Pb, Bi or Po weren't tested."}, "notes": ["Spin–orbit coupling is left out. Where an edge is made of the levels of Te or Se, other than s levels, it can change that carrier's mass severalfold, and the other values change with the mass.", "Masses are in electron masses, at the polar phonons' energy from each band edge, and α is the Fröhlich coupling. The model leaves out short-range forces, which can trap a carrier whatever its α.", "Here k is in the reciprocal vectors of the cell that is given.", "The remaining notes are on the crystal's structure and ground state.", "Without spin–orbit coupling, a narrow gap in r²SCAN+rVV10 of a compound of Sb, Te, Hg or Tl can be too wide as well as too narrow."], "caution": "Some of these results are doubtful; see the notes after them.", "values": {"electron_frohlich_coupling": 0.756, "electron_polaron_binding_meV": 16, "electron_polaron_mass_m_e": 0.67, "hole_frohlich_coupling": 0.793, "hole_polaron_binding_meV": 17, "hole_polaron_mass_m_e": 0.68, "mean_longitudinal_polar_phonon_meV": 21}, "structure": {"cell": {"a": 5.804, "b": 5.954, "c": 6.246, "alpha": 116.29, "beta": 117.35, "gamma": 90.65}, "sites": [["Ga", "1a", 0, 0, 0], ["P", "1a", 0.262, 0.7711, 0.5082], ["Te", "1a", 0.8555, 0.41, 0.2354], ["Se", "1a", 0.1556, 0.1139, 0.75], ["Se", "1a", 0.3775, 0.8747, 0.2634], ["Se", "1a", 0.5966, 0.6492, 0.7539]], "relaxed_in": "r²SCAN+rVV10", "starting_structure": "a calculated one from the Open Quantum Materials Database"}, "ground_state": {"method": "r²SCAN+rVV10", "program": "dft", "energy_above_hull_meV_per_atom": 59, "magnetic_order": "none"}, "notes_on_the_results": {"notes": ["ε∞ is 7.59 and ε₀ is 10.5, and 1/ε∞ − 1/ε₀, as a mean over directions, is 0.0364. The longitudinal polar modes that screen most lie between 8 and 51 meV. One mean stands for them only roughly.", "Electrons, at the zone-boundary point k = (0, 0, 0.5): the conductivity mass is 0.58, and α uses ⟨√m⟩² = 0.59. Summed over the polar modes, α is 0.76, and with a mean phonon of 21 meV the length √(ħ/2mω) is 17.6 Å. The polaron is bound by 16.0 meV, and its mass is 0.67.", "Holes, at the zone-boundary point k = (0.5, −0.5, 0): the conductivity mass is 0.58, and α uses ⟨√m⟩² = 0.63. Summed over the polar modes, α is 0.79, and with a mean phonon of 21 meV the length √(ħ/2mω) is 17.0 Å. The polaron is bound by 16.7 meV, and its mass is 0.68. By direction and band, the masses run from about 0.36 to 1.5 or more, so one mass stands for them only roughly. Another valley at Γ, 0.13 eV further from the gap, is left out.", "With so narrow a calculated gap, ε∞ and a light band's mass can be far off, and the polarons' values with them."]}, "run_times": {"this_property": ["r²SCAN+rVV10 finite-difference Γ-point phonons with their ground state (6 atoms, 120 k-points): 3.5 min on 16 vCPUs (Intel Xeon).", "r²SCAN DFPT permittivity and Born charges with their ground state (6 atoms, 120 k-points, further k-points of its own for the field's response): 54 s on 16 vCPUs (Intel Xeon).", "r²SCAN+rVV10 single point with band energies, 2 runs (6 atoms, 4×4×4 k-mesh, bands at 189 k-points): 13 to 18 s each on 16 vCPUs (Intel Xeon).", "r²SCAN+rVV10 single point with band energies, 3 runs (6 atoms, 4×4×4 k-mesh, bands at 22 k-points): 14 to 22 s each on 4 vCPUs (Intel Xeon), summing to 55 s.", "Together these used 82 vCPU-minutes."]}}